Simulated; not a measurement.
{"formula": "HoCu4In", "space_group": "F-43m", "property": "surface energy and work function", "of": {"face": "(1 0 0)", "termination": "half a plane of Ho, with 2 Cu at 0.89 Å beneath it as cut"}, "method": {"name": "r²SCAN on a slab", "program": "our DFT code", "known_error": "In our r²SCAN tests, work functions were 0.2 eV too low on average and up to 0.7 (37 faces of 16 crystals), and five elements' mean surface energies within 21% of measurement; compounds' are untested."}, "notes": ["The surface stress is rough: in our test on one face of a metal, it went from 0.8 to 1.9 N/m with the mesh and the thickness.", "The cut leaves half of one plane on each side, and a face that ends in a whole plane can have very different values.", "The cut breaks 23.5 Ho–Cu (2.96 Å), 15.7 Cu–Cu (2.52 Å), 15.7 Cu–In (2.96 Å) and 7.8 Ho–In (3.09 Å) bonds per nm², for the two new faces together.", "The slab is bare and stoichiometric. A learned potential (PET-OMat) chose its cut and starting positions, from which r²SCAN relaxed it. A reconstruction may have been missed, and no other thickness was tried.", "The remaining notes are on the crystal's structure and ground state.", "Ho is calculated as trivalent, with its 4f electrons held in the core, so their moment and levels are left out. Its PAW file is pslibrary's, regenerated with an added f projector that was set by agreement with VASP."], "values": {"surface_energy_J_per_m2": 1.61, "work_function_eV": 3.11, "tensile_surface_stress_averaged_over_directions_N_per_m": 1.2, "outer_atoms_move_out_from_slab_middle_A": {"Ho": -0.26}}, "structure": {"cell": {"a": 7.147}, "sites": [["Ho", "4a", 0, 0, 0], ["Cu", "16e", 0.6247, 0.6247, 0.6247], ["In", "4c", 0.25, 0.25, 0.25]], "relaxed_in": "r²SCAN", "starting_structure": "a calculated one from the Open Quantum Materials Database", "slab": {"atoms": 48, "thickness_A": 14.3, "surface_cell": {"a": 7.15, "b": 7.15, "gamma": 90.0}}}, "ground_state": {"method": "r²SCAN", "program": "our DFT code", "energy_above_hull_meV_per_atom": 0, "magnetic_order_without_4f_moments": "none"}, "notes_on_the_results": {"notes": ["Another cut of this face gives 1.66 J/m², as the mean of its two sides."]}, "run_times": {"this_property": ["The learned potential PET-OMat, first guess at the structure, which DFT may not use (6 atoms): 10 s on 4 vCPUs (AMD EPYC).", "The learned potential PET-OMat, screening and relaxations of candidate slabs, 4 runs (at most 112 atoms): from 44 s (1 face) to 2.1 min (7 faces) on 16 vCPUs (AMD EPYC), summing to 4.3 min.", "Our DFT code, r²SCAN relaxation in a fixed cell, 6 runs (cell with vacuum): from 22 s (24 atoms, 64 k-points, 4 steps) to 66 s (30 atoms, 48 k-points, 5 steps) on 16 vCPUs (AMD EPYC), summing to 4.6 min.", "Our DFT code, r²SCAN single point, 7 runs: from 33 s (24 atoms, 121 k-points, cell with vacuum) to 97 s (30 atoms, 88 k-points, cell with vacuum) on 16 vCPUs (AMD EPYC), summing to 7.2 min.", "Our DFT code, r²SCAN single point, 3 runs (6 atoms): from 1.7 min (1,936 k-points) to 2.8 min (2,288 k-points) on 4 vCPUs (AMD EPYC), summing to 6.5 min.", "Together these used 4.7 vCPU-hours.", "These runs were for 6 cuts of its faces together."]}}